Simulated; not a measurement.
{"molecule": "ScH3", "what": "How scandium trihydride ionises, takes up an electron and breaks into ions, in the gas", "formula": "H3Sc", "about": "Each species is calculated as one molecule in vacuum, in its lowest form found. Molecules are chosen to fill series, and some have never been made.", "series": ["The ions of MH3, in the gas", "The ions of ScH2X, in the gas", "The ions of ScX3, in the gas", "The ions of ScCp₃₋ₙHₙ, in the gas", "The ions of ScHₙ, in the gas", "The ions of ScH₃₋ₙEtₙ, in the gas", "The ions of ScH₃₋ₙ(vinyl)ₙ, in the gas", "The ions of ScH₃₋ₙClₙ, in the gas", "The ions of ScH₃₋ₙ(NH2)ₙ, in the gas", "The ions of ScH₃₋ₙ(NHMe)ₙ, in the gas", "The ions of ScH₃₋ₙ(NMe2)ₙ, in the gas", "The ions of ScH₃₋ₙ(OH)ₙ, in the gas", "The ions of ScH₃₋ₙ(OMe)ₙ, in the gas", "The ions of ScH₃₋ₙ(OEt)ₙ, in the gas", "Ions by the loss of H from MH3, in the gas", "Ions by the loss of H from ScH2X, in the gas", "Ions by the loss of X from ScH2X, in the gas", "Ions by the loss of X from ScX3, in the gas", "Ions by the loss of H from ScHₙ, in the gas"], "method": {"program": "PySCF 2.15.1, with density fitting. Our own code converges most of its orbitals, by direct minimisation, moves the atoms, and does some of its sums in a faster order.", "structures": "Relaxed in ωB97X-D3(BJ) and def2-TZVP (def2-SVP on C and H past 12 atoms), with core potentials beyond Kr, and with diffuse s and p functions for an anion. Differences of its forces gave the harmonic vibrations. Hirshfeld's charges and spins rest on spherical, spin-restricted Hartree–Fock atoms in their ground configurations, with fractional fillings.", "search": "A neutral's shapes, conformers and spins were searched with the learned potential OrbMol-v2, and then with DFT. Each ion was relaxed in its likely spins, first in def2-SVP, from the neutral's structure, from forms that the potential proposed and, with up to 8 atoms, from stretched and bent ones. It's the lowest form that any start reached, even if its bonds changed. Other isomers weren't searched for, and may lie lower.", "energies": "Differences of single points on those structures, with all electrons and scalar relativity (X2C), in x2c-TZVPPall with diffuse s, p and d functions (on H, x2c-TZVPall with a diffuse s). Each electronic state is the lowest found in ωB97X-D3(BJ), and the other methods start from it. Open shells are unrestricted, and so is a singlet where that was found to lower it. The main method is ωB97M-V, whose VV10 term is added after convergence, and B2GP-PLYP is a double hybrid. Each species has the spin that is lowest in ωB97M-V, unless all three other functionals put another lower. PBE0, and r²SCAN more so, tend to spread a hole or an extra electron too widely, which makes such ions too stable. An anion counts only if it holds its electron, in ωB97M-V and at its own structure, since the energy of one that doesn't depends on the basis.", "CCSD(T)": "On BHandHLYP's determinant of the same state, in x2c-QZVPPall with diffuse s to f functions (on H, x2c-TZVPPall with diffuse s and p). The empty orbitals are cut to the natural ones with fillings over about 10⁻⁴, and MP2 adds the rest. The valence is correlated, with the outer core of groups 1 to 12 and the filled d shell of groups 13 and 14. It isn't extrapolated to a complete basis.", "shared_terms": "Every method's value includes the same spin–orbit shift, from two-component X2C with Boettger's screening, in a split-valence basis, with 30% exact and 70% non-collinear Slater exchange, whose spin part is scaled where a transition metal's spin would otherwise change. In tests that scaling itself lowered a state by up to 0.14 eV (2% of an ionisation energy), and which states had it isn't recorded. The shift can also miss much of a degenerate level's lowering, which matters most in small radicals of heavy metals. Adiabatic values and thresholds are for 0 K, with the same unscaled zero-point energies. Vertical ones have none. An affinity is positive where the anion lies below the neutral.", "neutrals_whose_search_was_refined_in_PBE0-D3(BJ)_in_dft": ["ScH3", "ScH2"]}, "checks_against_measurements": ["On 24 measured vertical ionisation energies of transition metals' compounds (d⁰ and d¹⁰ halides and oxides, metallocenes and two carbonyls), ωB97M-V is off by a mean of 0.22 eV (2.3%), which passes the limit of 5% that was set beforehand, as do its trends. It had no case like this one, so this counts as unchecked.", "On 23 measured adiabatic ionisation energies of transition metals' compounds (small oxides, carbonyls, Cp compounds and three monofluorides), ωB97M-V is off by a mean of 0.22 eV (2.9%), which passes the limit of 5% that was set beforehand, as do its trends. It had no case like this one, so this counts as unchecked.", "On 36 measured adiabatic electron affinities of transition metals' compounds (mostly oxides and carbonyls, with only two halides), ωB97M-V is off by a mean of 0.20 eV (9.8%), which passes the limit of 12% that was set beforehand, as do its trends. It had no case like this one, so this counts as unchecked.", "On 14 measured vertical detachment energies (two thirds of them of metal halides' closed-shell anions), ωB97M-V is off by a mean of 0.13 eV (2.7%), but that is too few to judge. It gave no value for 1 more. Its mean signed error is -2.0%, and its largest is 0.22 eV. Its differences between related molecules are 17% off, and 5 of the 5 that are clearly not zero have the right sign. The other methods' mean errors are PBE0-D3(BJ) 11.1% on 14, r²SCAN-D4 15.0% on 14, B2GP-PLYP-D3(BJ) 5.4% on 14, CCSD(T) 1.2% on 14.", "On 16 measured thresholds of dissociative ionisation (of halomethanes, three hydrides and three carbonyls), ωB97M-V is off by a mean of 0.25 eV (2.1%), which passes the limit of 3% that was set beforehand, as do its trends. It had no case like this one, so this counts as unchecked.", "Vertical affinities and the other thresholds have no check of their own."], "check_of_the_search": "120 of these molecules, of up to 25 atoms, were drawn at random and calculated again from other starts, with twice the search. Of 63 main-group ones, 59 kept their ionisation energies and adiabatic affinity within 0.05 eV (about 0.5% of an ionisation energy), and in 1 a value changed by over 0.2 eV or only one search found the ion. Of 57 with a transition metal, 54 kept their ionisation energies and adiabatic affinity within 0.05 eV (about 0.5% of an ionisation energy), and in none a value changed by over 0.2 eV or only one search found the ion.", "check_in_a_second_code": "Psi4 1.11 repeated ωB97M-V's single points for 56 small molecules drawn at random, from its own first guess and with no search for the electronic state. Of 99 adiabatic ionisation energies and affinities, 88 agree within 0.02 eV (about 0.2% of an ionisation energy, or 1% of an affinity), and 9 differ by over 0.1 eV. In 8 of those Psi4's total energies are the higher, as they would be if it stopped in a higher state. The median difference is 0.3 meV. ", "doubts": ["Some of these results are doubtful; see the notes after them."], "ionisation": {"vertical_ionisation_energy": {"eV": {"ωB97M-V": 10.1, "PBE0-D3(BJ)": 9.81, "r²SCAN-D4": 9.69, "B2GP-PLYP-D3(BJ)": 10.01, "CCSD(T)": 10.13}, "agreement": "They agree on its sign, and span 0.44 eV (4% of ωB97M-V's).", "of_which_eV": {"spin–orbit": 0.0}}, "adiabatic_ionisation_energy": {"the_ion_is": "rearranged", "eV": {"ωB97M-V": 7.25, "PBE0-D3(BJ)": 7.2, "r²SCAN-D4": 7.27, "B2GP-PLYP-D3(BJ)": 7.29, "CCSD(T)": 7.48}, "agreement": "They agree on its sign, and span 0.28 eV (4% of ωB97M-V's).", "of_which_eV": {"zero-point": 0.1, "spin–orbit": 0.0}}, "the_ion's_relaxation_from_the_neutral's_structure_in_ωB97M-V_eV": -2.96, "the_orbital_that_is_emptied_in_ωB97M-V": {"percent_on": {"H 1s": 75, "Sc 3d": 18, "beyond the free atoms' filled and partly filled shells": 7}, "rms_radius_Å": 1.7, "without_that_electron_it_is_a": "doublet"}, "notes": ["ScH3⁺ has 1 new H–H contact at a bonding distance (0.76 Å).", "A spectrum is unlikely to show the adiabatic value, since that form is so unlike the neutral, and a barrier may lie between them.", "In the search's def2-SVP, the lowest form with the neutral's bonds is a doublet 2.6 eV higher, which may not be a minimum."]}, "attachment": {"vertical_electron_affinity": {"eV": {"ωB97M-V": 0.63, "PBE0-D3(BJ)": 0.71, "r²SCAN-D4": 0.8, "B2GP-PLYP-D3(BJ)": 0.58, "CCSD(T)": 0.56}, "agreement": "They agree on its sign, and span 0.24 eV (38% of ωB97M-V's).", "of_which_eV": {"spin–orbit": 0.0}}, "adiabatic_electron_affinity": {"eV": {"ωB97M-V": 0.9, "PBE0-D3(BJ)": 0.94, "r²SCAN-D4": 1.0, "B2GP-PLYP-D3(BJ)": 0.81, "CCSD(T)": 0.8}, "agreement": "They agree on its sign, and span 0.20 eV (22% of ωB97M-V's).", "of_which_eV": {"zero-point": 0.08, "spin–orbit": 0.0}}, "anion's_vertical_detachment_energy": {"eV": {"ωB97M-V": 1.12, "PBE0-D3(BJ)": 1.12, "r²SCAN-D4": 1.17, "B2GP-PLYP-D3(BJ)": 1.01, "CCSD(T)": 0.98}, "agreement": "They agree on its sign, and span 0.19 eV (17% of ωB97M-V's).", "of_which_eV": {"spin–orbit": 0.0}}, "the_ion's_relaxation_from_the_neutral's_structure_in_ωB97M-V_eV": -0.19, "the_extra_electron's_orbital_in_the_relaxed_anion_in_ωB97M-V": {"percent_on": {"Sc 3d": 64, "Sc 4s": 19, "beyond the free atoms' filled and partly filled shells": 17}, "rms_radius_Å": 1.7, "without_that_electron_it_is_a": "singlet"}}, "breaking": {"a_threshold_is": "The least energy that an electron has to bring, for two parts at rest in their lowest forms. An ion can appear later than that, since no barrier or rate of breaking is calculated, and attachment happens only at the molecule's resonances, which aren't calculated either. A negative threshold means that the step gives out energy. To break a bond into neutrals or an ion pair, an electron usually has to excite the molecule first, which can take several eV more than the energy given. Only the breaks that are listed were calculated, and another, such as one within a ligand or the loss of H2 or HX, may need less.", "breaks": [{"parts": [{"species": "ScH2", "name": "scandium dihydride", "spins": {"ScH2": "doublet", "ScH2⁺": "singlet", "ScH2⁻": "singlet"}, "in_ωB97M-V_eV": {"adiabatic ionisation energy": 6.69, "adiabatic electron affinity": 0.65}}, {"species": "H", "name": "hydrogen atom", "spins": {"H": "doublet", "H⁺": "singlet", "H⁻": "singlet"}, "in_ωB97M-V_eV": {"adiabatic ionisation energy": 13.45, "adiabatic electron affinity": 0.76}}], "thresholds": [{"bond dissociation energy at 0 K": "ScH3 → ScH2 + H", "eV": {"ωB97M-V": 2.99, "PBE0-D3(BJ)": 2.84, "r²SCAN-D4": 2.91, "B2GP-PLYP-D3(BJ)": 2.95, "CCSD(T)": 3.11}, "agreement": "They agree on its sign, and span 0.27 eV (9% of ωB97M-V's).", "of_which_eV": {"zero-point": -0.17, "spin–orbit": 0.0}}, {"dissociative ionisation": "e⁻ + ScH3 → ScH2⁺ + H + 2 e⁻", "eV": {"ωB97M-V": 9.68, "PBE0-D3(BJ)": 9.58, "r²SCAN-D4": 9.63, "B2GP-PLYP-D3(BJ)": 9.68, "CCSD(T)": 9.81}, "agreement": "They agree on its sign, and span 0.23 eV (2% of ωB97M-V's).", "of_which_eV": {"zero-point": -0.13, "spin–orbit": 0.0}, "dissociation_energy_of_ScH3⁺_into_these_in_ωB97M-V_eV": 2.43}, {"dissociative ionisation": "e⁻ + ScH3 → ScH2 + H⁺ + 2 e⁻", "eV": {"ωB97M-V": 16.44, "PBE0-D3(BJ)": 16.48, "r²SCAN-D4": 16.51, "B2GP-PLYP-D3(BJ)": 16.52, "CCSD(T)": 16.71}, "agreement": "They agree on its sign, and span 0.27 eV (2% of ωB97M-V's).", "of_which_eV": {"zero-point": -0.17, "spin–orbit": 0.0}, "dissociation_energy_of_ScH3⁺_into_these_in_ωB97M-V_eV": 9.19}, {"dissociative attachment": "e⁻ + ScH3 → ScH2⁻ + H", "eV": {"ωB97M-V": 2.34, "PBE0-D3(BJ)": 2.07, "r²SCAN-D4": 2.08, "B2GP-PLYP-D3(BJ)": 2.3, "CCSD(T)": 2.26}, "agreement": "They agree on its sign, and span 0.27 eV (12% of ωB97M-V's).", "of_which_eV": {"zero-point": -0.2, "spin–orbit": 0.0}, "dissociation_energy_of_ScH3⁻_into_these_in_ωB97M-V_eV": 3.25}, {"dissociative attachment": "e⁻ + ScH3 → ScH2 + H⁻", "eV": {"ωB97M-V": 2.22, "PBE0-D3(BJ)": 2.26, "r²SCAN-D4": 2.23, "B2GP-PLYP-D3(BJ)": 2.44, "CCSD(T)": 2.39}, "agreement": "They agree on its sign, and span 0.22 eV (10% of ωB97M-V's).", "of_which_eV": {"zero-point": -0.17, "spin–orbit": 0.0}, "dissociation_energy_of_ScH3⁻_into_these_in_ωB97M-V_eV": 3.13}, {"ion pair": "e⁻ + ScH3 → ScH2⁺ + H⁻ + e⁻", "eV": {"ωB97M-V": 8.92, "PBE0-D3(BJ)": 9.0, "r²SCAN-D4": 8.95, "B2GP-PLYP-D3(BJ)": 9.17, "CCSD(T)": 9.09}, "agreement": "They agree on its sign, and span 0.25 eV (3% of ωB97M-V's).", "of_which_eV": {"zero-point": -0.13, "spin–orbit": 0.0}}]}], "notes": ["In ωB97M-V the lowest dissociative ionisation here is e⁻ + ScH3 → ScH2⁺ + H + 2 e⁻, at 9.68 eV. It's the lowest in the other methods too.", "In ωB97M-V the lowest dissociative attachment here is e⁻ + ScH3 → ScH2 + H⁻, at 2.22 eV. Another is lower in PBE0-D3(BJ), r²SCAN-D4, B2GP-PLYP-D3(BJ) and CCSD(T)."]}, "structures": [{"species": "ScH3", "spin": "singlet", "in_ωB97X-D3(BJ)": {"parts": [{"part": "Sc", "count": 1, "Hirshfeld_charge_e": 0.71}, {"part": "H", "count": 3, "distances_Å": {"Sc–H": 1.818}, "Hirshfeld_charge_e": -0.24}], "angles_degrees": {"H–Sc–H": [120]}, "zero_point_energy_eV": 0.381, "harmonic_wavenumbers_cm⁻¹": "191 596 596 1557 1558 1652", "atoms_Å": "Sc 0.000 0.000 0.000; H 1.786 -0.205 0.273; H -0.843 -0.982 -1.278; H -0.945 1.179 1.012"}}, {"species": "ScH3⁺", "spin": "doublet", "⟨S²⟩_in_ωB97M-V": 0.75, "starts_relaxed": {"by the learned potential": 18, "by DFT": 8}, "in_ωB97X-D3(BJ)": {"parts": [{"part": "Sc", "count": 1, "Hirshfeld_charge_e": 1.02, "Hirshfeld_spin": 0.95}, {"part": "H", "count": 2, "distances_Å": {"Sc–H": 2.219}, "Hirshfeld_charge_e": 0.08, "Hirshfeld_spin": 0.03}, {"part": "H", "count": 1, "distances_Å": {"Sc–H": 1.776}, "Hirshfeld_charge_e": -0.18, "Hirshfeld_spin": -0.01}], "angles_degrees": {"H–Sc–H": [20, 103]}, "zero_point_energy_eV": 0.483, "harmonic_wavenumbers_cm⁻¹": "225 345 531 892 1696 4105", "atoms_Å": "Sc 0.000 0.000 0.000; H 0.744 -0.041 2.091; H -1.178 -1.328 -0.035; H 0.174 0.463 2.164"}}, {"species": "ScH3⁻", "spin": "doublet", "⟨S²⟩_in_ωB97M-V": 0.75, "starts_relaxed": {"by the learned potential": 18, "by DFT": 7}, "in_ωB97X-D3(BJ)": {"parts": [{"part": "Sc", "count": 1, "Hirshfeld_charge_e": -0.06, "Hirshfeld_spin": 0.98}, {"part": "H", "count": 3, "distances_Å": {"Sc–H": 1.965}, "Hirshfeld_charge_e": -0.31, "Hirshfeld_spin": 0.01}], "angles_degrees": {"H–Sc–H": [120]}, "zero_point_energy_eV": 0.298, "harmonic_wavenumbers_cm⁻¹": "175 478 479 1204 1207 1267", "atoms_Å": "Sc 0.000 0.000 0.000; H 1.936 -0.177 0.288; H -0.887 -1.067 -1.390; H -1.049 1.238 1.109"}}], "notes_on_the_results": {"doubts": ["The methods disagree on the spin of ScH2⁺: the triplet is lower in PBE0-D3(BJ), by up to 0.02 eV. The relaxed ScH2⁺ is taken as the singlet in every method.", "In ωB97M-V, ScH2⁻ is a mixture of spins (⟨S²⟩ is 0.46, against 0.00 for a pure singlet), and no energy is corrected for that."]}, "run_times": ["ωB97X-D3(BJ) relaxations of a neutral species, with its vibrations, and its single points in four functionals and with spin–orbit coupling, and its ions at that structure, its Hartree–Fock orbitals and its dipole in small fields, in PySCF, 3 runs (1 to 4 atoms): 6 to 116 s each on 4 vCPUs (AMD EPYC).", "CCSD(T) in a quadruple-zeta basis, in PySCF, 9 runs (1 to 4 atoms): 4 to 61 s each on 4 vCPUs (AMD EPYC, Intel Xeon).", "search over the ions' shapes, conformers and spins, with the learned potential OrbMol-v2, 2 runs (3 to 4 atoms): 13 to 28 s each on 4 vCPUs (AMD EPYC).", "ωB97X-D3(BJ) relaxations of a cation, with its vibrations, and its single points in four functionals and with spin–orbit coupling, in PySCF, 3 runs (1 to 4 atoms): 4 to 129 s each on 4 vCPUs (AMD EPYC).", "ωB97X-D3(BJ) relaxations of an anion, with its vibrations, and its single points in four functionals and with spin–orbit coupling, in PySCF, 3 runs (1 to 4 atoms): 4 to 159 s each on 4 vCPUs (AMD EPYC)."]}